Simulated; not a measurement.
{"formula": "MgGa2SiN4", "space_group": "I-42m", "property": "point defect", "of": {"defect": "Sn on Ga's site"}, "method": {"name": "HSE06 supercell at one k-point, with the atoms held where r²SCAN left them after a search in PBEsol, and corrected for its size", "program": "VASP 6.6.1, with our DFT code for the band gap and the permittivities, and pydefect 0.10.1 for the correction", "known_error": "Twenty donors' levels were 0.13 eV from measured ones on average, but the eight deeper than 0.1 eV were 0.3 off and the worst 1.2."}, "notes": ["Charges from +1 to −1 were calculated, in a supercell of 80 atoms whose images lie 9.6 Å apart. There, at one mean-value k-point, away from Γ, VASP relaxed eleven defect structures with PBEsol, and then, with r²SCAN, the best at each charge that the defect held. A relaxation stops, often at its first step in the second functional, once it is predicted to gain under 4 meV more in the first or 8 meV in the second, and that gain is counted. One that runs out of steps may have up to 50 meV left. The size correction (after Kumagai and Oba) uses a static permittivity of 8.8 to 9.5 by axis.", "Only the nearest neighbours are listed, so longer bonds may be left out.", "The remaining notes are on the crystal's structure and ground state.", "The gap in r²SCAN is typically 20 to 30% too narrow, by our tests."], "caution": "Some of these results are doubtful; see the notes after them.", "structure": {"cell": {"a": 4.538, "c": 8.505}, "sites": [["Mg", "2a", 0, 0, 0], ["Ga", "4d", 0, 0.5, 0.25], ["Si", "2b", 0, 0, 0.5], ["N", "8i", 0.2211, 0.2211, 0.3793]], "relaxed_in": "r²SCAN", "starting_structure": "a calculated one from the Alexandria database"}, "values": {"host_band_gap_eV": 4.19, "stable_charges": [1, 0], "further_charges_may_be_stable": true, "transition_levels": [{"charges": "+1/0", "above_valence_band_eV": null, "below_conduction_band_eV": null}]}, "ground_state": {"method": "r²SCAN", "program": "our DFT code", "energy_above_hull_meV_per_atom": 29, "magnetic_order": "none"}, "notes_on_the_results": {"notes": ["VASP then ran HSE06 on four of the defect's structures and on the perfect cell, with the atoms held. Those are the states that were stable in r²SCAN or might become so, and the hybrid hasn't tested any other charge. The valence-band top is the perfect cell's highest level, moved by r²SCAN's step from its k-point to the true top, and the gap of 4.2 eV is HSE06's by our DFT code.", "As the Fermi level rises through the gap, the defect's charge goes from +1 to 0. (+1/0) isn't settled: at a charge of 0, the study in r²SCAN, with self-interaction taken out, traps its electron, and the hybrid binds it less than that study does, and by under 0.6 eV if at all, on a structure from that study. It isn't known whether the defect can turn negative.", "Counting from the valence-band top, the study from r²SCAN's energies, in the same gap, has (+1/0) at 3.81 eV. That study's energy at a charge of 0 isn't plain r²SCAN's, whose self-interaction tends to spread a carrier. The trapped electron's energy is taken from its orbital, as calculated in the same structure without that carrier. Not all of that study's levels are settled.", "At a charge of +1, it has 4 N at 2.04 Å, where Ga had 4 N at 1.95 Å.", "With self-interaction taken out, the study in r²SCAN traps an electron 0.38 eV from the conduction-band bottom, at a charge of 0. Methods can differ by half an eV or more on such a carrier, even on one structure.", "These further numbers aren't settled. A state at a charge of 0 isn't counted, since a carrier is bound less than in r²SCAN with its self-interaction taken out. If it is counted, then by HSE06's own states, at +1, 0 and −1, (+1/0) lies 0.00 eV inside the conduction band.", "No starting structure put a second electron into the first one's distortion, so a state with two may lie lower than any here, which would deepen its level or add one.", "HSE06 often makes so wide a gap too narrow, by a few tenths of an eV or, in the widest, by over 2 eV, so levels may lie further from one edge or both than is given, and one just inside the true gap may be missed."]}, "run_times": {"this_property": ["Our DFT code, r²SCAN single point (8 atoms, 5×5×5 k-mesh): 7 s on 4 vCPUs (AMD EPYC).", "Our DFT code, HSE06 single point with band energies (8 atoms, 75 k-points, bands at 3 k-points): 24 s on 16 vCPUs (AMD EPYC).", "Our DFT code, r²SCAN single point with band energies (8 atoms, 245 k-points, bands at 4 k-points): 8 s on 4 vCPUs (AMD EPYC).", "Our DFT code, r²SCAN DFPT Γ-point phonons, permittivity and Born charges with their ground state (8 atoms, 5×5×5 k-mesh, further k-points of its own for the field's response): 4 s on one H100 GPU.", "pydefect, finite-size charge corrections, 16 runs: 2 to 4 s each on 4 vCPUs, summing to 39 s.", "Its runs, timed or not, include those on the perfect crystal, and the semilocal search for the defect's structures."]}}